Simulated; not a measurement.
{"formula": "Ba2ZnSi2", "space_group": "C2/m", "property": "relaxed structure and formation energy", "method": {"name": "r²SCAN", "program": "dft", "known_error": "On alloys and other crystals with few anions or none in our tests, it missed measured formation enthalpies by 0.05 eV per atom and volumes by 1.5% on average. Its competing phases and elements may have used any of our builds. Put on one zero, their energies agreed within 0.13 meV per atom in nine of ten, but about one magnetic run in fifty ended in another state."}, "notes": ["A learned potential took the relaxation's first steps, and DFT finished it. No distortion of lower symmetry was looked for, except any that an order of spins or orbitals brings, so the crystal may be unstable against one.", "The hull is built from a list of measured and predicted phases of these elements, in the same method. Most of those were relaxed by a learned potential and then loosely by DFT, which in a few left the potential's cell as it was.", "The states at the Fermi level are averaged over about 0.1 eV.", "A label such as Ba1 counts that element's sites, in the structure's order.", "The formation energy is relative to bcc Ba, hcp Zn and diamond Si.", "Our list of phases has no other structure of this formula, so none was compared."], "caution": "Some of these results are doubtful; see the notes after them.", "structure": {"cell": {"a": 12.369, "b": 4.504, "c": 11.282, "beta": 115.1}, "sites": [["Ba", "4i", 0.12, 0, 0.4141], ["Ba", "4i", 0.2805, 0, 0.8473], ["Zn", "4i", 0.4551, 0, 0.1871], ["Si", "4i", 0.0307, 0, 0.9124], ["Si", "4i", 0.4155, 0, 0.3922]], "relaxed_in": "r²SCAN", "before_relaxation": {"source": "a calculated one from the Alexandria database", "space_group": "C2/m", "cell": {"a": 12.389, "b": 4.549, "c": 11.324, "beta": 114.99}, "sites": [["Ba", "4i", 0.1182, 0, 0.4115], ["Ba", "4i", 0.2804, 0, 0.847], ["Zn", "4i", 0.4525, 0, 0.1862], ["Si", "4i", 0.0324, 0, 0.9141], ["Si", "4i", 0.4139, 0, 0.3937]]}}, "values": {"formation_energy_eV_per_atom": -0.423, "energy_above_hull_meV_per_atom": 71, "cohesive_energy_eV_per_atom": 3.4, "band_gap_eV": 0.0, "states_at_fermi_level_per_eV_per_atom": 0.53, "unenhanced_sommerfeld_coefficient_mJ_per_K2_per_mol_of_atoms": 1.24, "density_g_per_cm3": 4.62, "volume_Å3_per_atom": 28.46, "magnetic_order": "ferromagnetic", "kind_of_order_is_decided_in_this_method": false, "net_moment_μB_per_formula_unit": 0.16, "dimensions_of_bonding": 3, "is_polar": false, "nearest_neighbours_Å": {"Si–Si": 2.4, "Zn–Si": 2.56, "Ba–Si": 3.29, "Ba–Zn": 3.37}, "neighbours": {"Ba1": "6 Si (5 at 3.29 to 3.35 and 1 at 3.77 Å), 2 Zn at 3.37 Å and 5 Ba (2 at 3.73, 1 at 4.18 and 2 at 4.28 Å)", "Ba2": "4 Zn (1 at 3.45, 1 at 3.51 and 2 at 3.57 Å), 7 Si at 3.47 to 3.64 Å and 2 Ba at 4.28 Å", "Zn": "3 Si at 2.56 Å and 6 Ba at 3.37 to 3.57 Å", "Si1": "1 Si at 2.40 Å, 2 Zn at 2.56 Å and 6 Ba at 3.35 to 3.64 Å", "Si2": "1 Si at 2.44 Å, 1 Zn at 2.56 Å (Si–Si–Zn 119°) and 7 Ba at 3.29 to 3.77 Å"}, "lowest_mixture_of_other_formulas": [{"formula": "BaZnSi", "space_group": "P6_3/mmc", "share_of_atoms": 0.6, "formation_energy_eV_per_atom": -0.468, "structure_is_from": "the Materials Project"}, {"formula": "BaSi", "space_group": "Cmcm", "share_of_atoms": 0.4, "formation_energy_eV_per_atom": -0.531, "structure_is_from": "the Materials Project"}], "energy_above_that_mixture_meV_per_atom": 71}, "notes_on_the_results": {"notes": ["Its moments are too faint for the states to be ranked, so the kind of order isn't decided.", "DFT often gives a metal weak moments that the real one lacks, so this one's may not be real."]}, "run_times": {"relaxation_and_ground_state": ["The learned potential PET-MAD, first guess at the structure, which DFT may not use (10 atoms): 10 s on 4 vCPUs (Intel Xeon).", "r²SCAN single point, 2 runs (10 atoms): 16 s (128 k-points, light settings) and 25 s (36 k-points, spin-polarised) on 4 vCPUs (AMD EPYC).", "r²SCAN single point, 9 runs (spin-polarised): from 9 s (10 atoms, 128 k-points, light settings) to 25 s (10 atoms, 384 k-points) on 16 vCPUs (AMD EPYC), summing to 2.4 min.", "r²SCAN relaxation (10 atoms, 144 k-points, spin-polarised, 6 steps): 21 s on 16 vCPUs (AMD EPYC).", "r²SCAN single point with band energies (10 atoms, 384 k-points, bands at 241 k-points, spin-polarised): 33 s on 16 vCPUs (AMD EPYC).", "Together these used 56 vCPU-minutes."]}}